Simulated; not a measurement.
{"formula": "Ca2Au3GaAl4", "space_group": "P-4m2", "property": "surface energy and work function", "of": {"face": "(0 0 1)", "terminations": ["Au, with 2 Al at 1.43 Å beneath it as cut", "Ca, with Al at 1.21 Å beneath it as cut"]}, "method": {"name": "r²SCAN on a slab", "program": "dft", "known_error": "In our r²SCAN tests, work functions were 0.2 eV too low on average and up to 0.7 (37 faces of 16 crystals), and five elements' mean surface energies within 21% of measurement; compounds' are untested."}, "notes": ["The surface stress is rough: in our test on one face of a metal, it went from 0.8 to 1.9 N/m with the mesh and the thickness.", "The cut breaks 21.6 Ca–Al (3.47 Å), 21.6 Ca–Au (3.30 Å) and 5.4 Au–Al (2.50 Å) bonds per nm², for the two new faces together.", "The slab's two sides differ, so its energy and stress are their means, and any pair of numbers is in the order of the terminations.", "The slab is bare and stoichiometric. A learned potential (PET-OMat) chose its cut and starting positions, from which r²SCAN relaxed it, with its middle held. A reconstruction may have been missed, and no other thickness was tried.", "The values leave out spin–orbit coupling."], "values": {"mean_surface_energy_J_per_m2": 1.26, "work_function_eV": [4.64, 2.95], "mean_tensile_surface_stress_averaged_over_directions_N_per_m": 0.6, "outer_atoms_move_out_from_slab_middle_A": [{"Au": -0.07}, {"Ca": -0.29}]}, "structure": {"cell": {"a": 4.303, "c": 10.795}, "sites": [["Ca", "2g", 0, 0.5, 0.2482], ["Au", "1a", 0, 0, 0], ["Au", "2g", 0, 0.5, 0.6326], ["Ga", "1b", 0.5, 0.5, 0], ["Al", "1c", 0.5, 0.5, 0.5], ["Al", "1d", 0, 0, 0.5], ["Al", "2g", 0, 0.5, 0.8641]], "relaxed_in": "r²SCAN", "starting_structure": "a calculated one from the Alexandria database", "slab": {"atoms": 10, "thickness_A": 10.8, "surface_cell": {"a": 4.3, "b": 4.3, "gamma": 90.0}}}, "ground_state": {"method": "r²SCAN", "program": "dft", "energy_above_hull_meV_per_atom": 25, "magnetic_order": "none"}, "notes_on_the_results": {"notes": ["Another cut of this face gives 1.23 J/m², as the mean of its two sides."]}, "run_times": {"this_property": ["The learned potential PET-OMat, first guess at the structure, which DFT may not use (10 atoms): 11 s on 4 vCPUs (AMD EPYC).", "The learned potential PET-OMat, screening and relaxations of candidate slabs, 3 runs (at most 112 atoms): from 32 s (1 face) to 5.7 min (13 faces) on 16 vCPUs (AMD EPYC), summing to 6.9 min.", "r²SCAN relaxation in a fixed cell, 4 runs (cell with vacuum): from 15 s (10 atoms, 81 k-points, 4 steps) to 99 s (30 atoms, 36 k-points, 4 steps) on 16 vCPUs, summing to 3.4 min.", "r²SCAN single point, 5 runs: from 16 s (10 atoms, 1,183 k-points) to 72 s (40 atoms, 45 k-points, cell with vacuum) on 16 vCPUs (AMD EPYC), summing to 3.7 min.", "r²SCAN single point, 2 runs (10 atoms, 169 k-points, cell with vacuum): 29 to 30 s each on 4 vCPUs (AMD EPYC).", "Together these used 3.8 vCPU-hours.", "These runs were for 4 cuts of its faces together."]}}